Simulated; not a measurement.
{"formula": "MnTeS2", "space_group": "P2/m", "property": "relaxed structure and formation energy", "method": {"name": "r²SCAN+rVV10", "program": "dft", "known_error": "On layered crystals in our tests, it missed measured formation enthalpies by 0.08 eV per atom and volumes by 1.9% on average. Its competing phases and elements may have used any of our builds. Put on one zero, their energies agreed within 0.13 meV per atom in nine of ten, but about one magnetic run in fifty ended in another state."}, "notes": ["The hull is built from a list of measured and predicted phases of these elements, in the same method. Most of those were relaxed by a learned potential and then loosely by DFT, which in a few left the potential's cell as it was.", "In our tests the cohesive energies of 22 transition metals missed by 0.4 eV per atom on average, and a compound carries its elements' errors in proportion.", "The states at the Fermi level are averaged over about 0.1 eV.", "A label such as Mn1 counts that element's sites, in the structure's order.", "Our list of phases has no other structure of this formula, so none was compared.", "Without a U, r²SCAN+rVV10 can turn an insulating sulfide or selenide with moments into a metal, as r²SCAN did GaV₄S₈ in our tests, though most such metals had no gap in HSE06 either.", "r²SCAN+rVV10 can give a metal moments that are too large, or that the real one lacks, and can choose the wrong order."], "caution": "Some of these results are doubtful; see the notes after them.", "values": {"formation_energy_eV_per_atom": -0.546, "energy_above_hull_meV_per_atom": 54, "cohesive_energy_eV_per_atom": 3.58, "band_gap_eV": 0.0, "states_at_fermi_level_per_eV_per_atom": 0.17, "unenhanced_sommerfeld_coefficient_mJ_per_K2_per_mol_of_atoms": 0.41, "density_g_per_cm3": 4.36, "volume_Å3_per_atom": 23.5, "magnetic_order": "ferromagnetic", "kind_of_order_is_decided_in_this_method": false, "net_moment_μB_per_formula_unit": 2.97, "formation_energy_with_spin_orbit_eV_per_atom": -0.548, "band_gap_with_spin_orbit_eV": 0.0, "states_at_fermi_level_with_spin_orbit_per_eV_per_atom": 0.19, "dimensions_of_bonding": 2, "is_polar": false, "nearest_neighbours_Å": {"Mn–S": 2.33, "Te–Te": 2.74}, "neighbours": {"Mn1, Mn2 and Mn3": "6 S at 2.33 to 2.34 Å [MnS₆ octahedron]", "Te": "2 Te at 2.74 and 2.96 Å (90° apart)", "S1, S2 and S3": "3 Mn at 2.33 to 2.34 Å"}, "shortest_distances_of_other_pairs_Å": {"Mn–Mn": 3.3}, "lowest_mixture_of_other_formulas": [{"formula": "MnS2", "space_group": "P-3m1", "share_of_atoms": 0.75, "formation_energy_eV_per_atom": -0.8, "structure_is_by_analogy": true}, {"formula": "Te", "share_of_atoms": 0.25}], "energy_above_that_mixture_meV_per_atom": 54}, "structure": {"cell": {"a": 5.816, "b": 6.608, "c": 9.975, "beta": 101.21}, "sites": [["Mn", "1a", 0, 0, 0], ["Mn", "1b", 0, 0.5, 0], ["Mn", "2j", 0.5, 0.2501, 0], ["Te", "4o", 0.2638, 0.2242, 0.4497], ["S", "2m", 0.3774, 0, 0.1343], ["S", "2n", 0.3767, 0.5, 0.1353], ["S", "4o", 0.1228, 0.25, 0.8648]], "relaxed_in": "r²SCAN+rVV10", "before_relaxation": {"source": "a calculated one from the Alexandria database", "space_group": "Cm", "cell": {"a": 22.49, "b": 3.133, "c": 5.415, "beta": 98.77}, "sites": [["Mn", "2a", 0, 0, 0], ["Mn", "2a", 0.4961, 0, 0.6016], ["Te", "2a", 0.2192, 0, 0.7194], ["Te", "2a", 0.2713, 0, 0.2524], ["S", "2a", 0.0509, 0, 0.4143], ["S", "2a", 0.4451, 0, 0.1872], ["S", "2a", 0.5676, 0, 0.9263], ["S", "2a", 0.9285, 0, 0.6766]]}}, "notes_on_the_results": {"notes": ["A learned potential took the first steps in at least one of the crystal's relaxations, and DFT finished the one that gave this structure. No distortion of lower symmetry was looked for, except any that an order of spins or orbitals brings, so the crystal may be unstable against one.", "The values with spin–orbit coupling rest on a further run, with no atom moved and the spins started along c. All the others leave it out. The coupling's change in the states at the Fermi level is only rough, above all near a band's edge, since its tetrahedra aren't corrected for the bands' curvature.", "The crystal's relaxation began in space group Cm with 8 atoms in the primitive cell, and didn't keep that symmetry.", "Through its 6 S, each Mn shares edges with 6 Mn. That count leaves out Te.", "The strongest bonds, judged by their lengths, form layers and separate Te₄ groups, and the shortest contact between those is Te–Te at 3.41 Å. That joins two of one kind of part, and not parts of different kinds.", "The formation energy is relative to antiferromagnetic δ-Mn (lower in r²SCAN+rVV10 than its usual form), trigonal Te and orthorhombic S₈.", "The magnetic order is undecided, since the runs disagree on how the lowest states rank."]}, "run_times": {"relaxation_and_ground_state": ["The learned potential PET-OMat, first guess at the structure, which DFT may not use (8 atoms): 10 s on 4 vCPUs (AMD EPYC).", "r²SCAN+rVV10 single point, 2 runs (8 atoms): 13 s (240 k-points, light settings) and 26 s (60 k-points, spin-polarised) on 4 vCPUs (AMD EPYC).", "r²SCAN+rVV10 single point, 58 runs (spin-polarised): from 10 s (8 atoms, 240 k-points, light settings) to 6.0 min (32 atoms, 320 k-points) on 16 vCPUs, summing to 50 min.", "r²SCAN+rVV10 relaxation, 27 runs (spin-polarised): from 14 s (8 atoms, 225 k-points, 2 steps) to 9.0 min (32 atoms, 200 k-points, 5 steps) on 16 vCPUs, summing to 89 min.", "r²SCAN+rVV10 single point with band energies (16 atoms, 224 k-points, bands at 334 k-points, spin-polarised): 81 s on 16 vCPUs (Intel Xeon).", "r²SCAN+rVV10 single point with density of states (16 atoms, 60 k-points, 480-point k-mesh for the density of states, spin-polarised): 47 s on 16 vCPUs (Intel Xeon).", "r²SCAN+rVV10+SOC single point with density of states (16 atoms, 60 k-points, 480-point k-mesh for the density of states): 18 min on 16 vCPUs (Intel Xeon).", "Together these used 43 vCPU-hours."]}}